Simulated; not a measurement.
{"formula": "Sn6SbAs2Te3", "space_group": "C2/m", "property": "Mössbauer parameters", "of": {"nucleus": "121Sb"}, "method": {"name": "r²SCAN+rVV10", "program": "dft", "known_error": "In our tests its isomer shifts missed 16 measured ones by 0.5 mm/s on average, and its quadrupole couplings missed 83 measured ones of various elements, three of them Sb's, by 10% in the median."}, "notes": ["The parameters are for atoms at rest. Velocities are for the γ ray of 37.13 keV. The coupling is eQVzz, for the ground level's tabulated quadrupole moment Q of −543 mb (Stone, IAEA, INDC(NDS)-0833, 2021).", "The isomer shift is against InSb, from the density at the nucleus by a straight line that is fitted to the measured shifts of 16 sites. In our tests that line put InSb itself at +0.47 mm/s, and not at zero. How well it ranks similar crystals hasn't been tested.", "Spin–orbit coupling is left out, which can move the gradients at and beside Sn, Sb and Te. In our tests it moved some heavy elements' by next to nothing, and Bi's in Bi₂Se₃ by over half."], "caution": "Some of these results are doubtful; see the notes after them.", "structure": {"cell": {"a": 7.413, "b": 12.727, "c": 7.511, "beta": 108.65}, "sites": [["Sn", "4i", 0.2743, 0, 0.7772], ["Sn", "8j", 0.2505, 0.3261, 0.772], ["Sb", "2a", 0, 0, 0], ["As", "4g", 0, 0.3325, 0], ["Te", "2d", 0, 0.5, 0.5], ["Te", "4h", 0, 0.1629, 0.5]], "relaxed_in": "r²SCAN+rVV10", "starting_structure": "a calculated one from the Alexandria database"}, "values": {"sites": {"Sb": {"isomer_shift_mm_per_s": -0.93, "quadrupole_coupling_mm_per_s": -0.6}}}, "ground_state": {"method": "r²SCAN+rVV10", "program": "dft", "energy_above_hull_meV_per_atom": 40, "magnetic_order": "none"}, "notes_on_the_results": {"notes": ["At Sb, a coarser mesh of k-points changes the quadrupole coupling by 0.16 mm/s.", "So its gradient, in 10²¹ V/m², isn't given as a value: Vzz = +1.38 along a and η = 0.64.", "By Löwdin's projections, Sb's valence shell holds 1.63 s and 3.40 p electrons, of which the p orbital along the axis of Vzz holds 1.12 electrons, and the two across it 1.14 each on average. These counts move charge from anions to cations, so they compare only between sites with like neighbours, and to about 0.03 electron. In our tests an imbalance of under 0.2 electron followed the gradient poorly. In a few test crystals an s electron was worth about −19 mm/s of shift, and a p electron +1."]}, "run_times": {"this_property": ["r²SCAN+rVV10 single point with electric field gradients, 2 runs (12 atoms): 19 s (256 k-points) and 30 s (576 k-points) on 16 vCPUs (AMD EPYC).", "r²SCAN+rVV10 single point (12 atoms, 256 k-points): 30 s on 16 vCPUs (AMD EPYC).", "Together these used 21 vCPU-minutes."]}}